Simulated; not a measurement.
{"formula": "CsWCl6", "space_group": "R-3", "property": "magnetic ground state among collinear orders", "method": {"name": "r²SCAN+U+rVV10 (U = 3 eV on W)", "program": "dft", "known_error": "On oxides and halides with a U in our tests, it told rightly whether a magnet has a net moment or is an antiferromagnet in 158 of 184, missed measured ordered moments by 0.3 μB on average, and gave an order to 10 of 11 that really have none. Its competing phases and elements may have used any of our builds. Put on one zero, their energies agreed within 0.13 meV per atom in nine of ten, but about one magnetic run in fifty ended in another state."}, "notes": ["The moments are spins alone, and a site's is that within a sphere whose radius is about 0.4 of its atom's shortest bond. That holds only a third to three quarters of a 4d or 5d ion's spin.", "The values with spin–orbit coupling rest on a further run, with no atom moved and the spins started along c. All the others leave it out.", "The magnetic orders were compared without spin–orbit coupling, which is strong on W, and can change which is lowest.", "A U can give moments to a compound with one d electron that really has none, as it does the metal SrVO₃, and VO₂, whose ions really pair.", "With a U, an order of the d orbitals can distort a crystal far more than it really does."], "caution": "Some of these results are doubtful; see the notes after them.", "values": {"magnetic_order": "antiferromagnetic", "kind_of_order_is_decided_in_this_method": true, "net_moment_μB_per_formula_unit": 0.0, "site_moments_μB": {"W": [0.64, -0.64]}, "with_spin_orbit": {"sizes_of_spin_moments_μB": {"W": 0.59}}, "without_it_on_the_same_k_points": {"sizes_of_spin_moments_μB": {"W": 0.64}}, "list_of_orders": [{"order": "the ground state's order (spins opposed in all of the W–W pairs at 6.15 Å)", "energy_meV_per_magnetic_atom": -1.3}, {"order": "spins opposed in 2/3 of the W–W pairs at 6.15 Å", "energy_meV_per_magnetic_atom": -0.8}, {"order": "spins opposed in 1/3 of the W–W pairs at 6.15 Å", "energy_meV_per_magnetic_atom": -0.4}, {"order": "parallel spins", "energy_meV_per_magnetic_atom": 0}]}, "structure": {"cell": {"a": 9.378, "c": 8.769}, "sites": [["Cs", "3a", 0, 0, 0], ["W", "3b", 0, 0, 0.5], ["Cl", "18f", 0.0507, 0.225, 0.6532]], "relaxed_in": "r²SCAN+U+rVV10 (U = 3 eV on W)", "starting_structure": "a calculated one from the Alexandria database"}, "ground_state": {"method": "r²SCAN+U+rVV10", "program": "dft", "energy_above_hull_meV_per_atom": 8}, "notes_on_the_results": {"notes": ["By their coarse meshes of k-points, the list's energies can be several meV off.", "The crystal's relaxation began in space group R-3m with 8 atoms in the primitive cell, and didn't keep that symmetry.", "The crystal lies 8 meV per atom above another structure of this formula, a measured one (COD 1527332) in space group C2/c.", "Spins are opposed in all of the W–W pairs at 6.15 Å and in none at 7.97 Å. The spins form alternating (001) layers, 2.9 Å apart. With its spins parallel, the net moment is 1.00 μB per formula unit, which counts the spin outside the spheres too.", "This is the lowest state found from nine collinear starts. The list's distances and energies, per W, are from rougher runs with fewer k-points, on the structure relaxed from parallel spins. With the full k-points, and relaxed only where that promised a gain, this state lies 1.3 meV per W below parallel spins. Relaxing this order promised next to no gain, so its structure is the one to which the parallel start relaxed. The list leaves out the state without moments, which lies at +672.", "The electrons with a U may settle in several states, and this is the lowest that a search found in this cell. The orbitals with a U have less symmetry than the starting structure, and the atoms were free to follow. A run that starts from free atoms' orbitals, with high parallel spins, ends instead in a metal. That lies 32 meV per atom above the lowest state that a search of the orbitals finds, with both on a starting guess that a learned potential had relaxed and DFT hadn't.", "The gap in r²SCAN+U+rVV10 may be too narrow, but a U on Mo or W can also open a gap in a crystal that is really a metal."]}}